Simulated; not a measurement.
{"formula": "CsCaTbBr6", "space_group": "P-31c", "property": "band gap", "method": {"name": "HSE06, without phonons or spin–orbit coupling", "program": "our DFT code"}, "notes": ["HSE06's band edges were sought on its k-mesh, at points where the ground state's bands lie at or near their edges, and where its own levels pointed to a narrower gap. So a place that symmetry doesn't fix is usually taken from those bands, and is only rough.", "Real 4f levels can lie within the gap, and absorb light below it.", "Coordinates of k are in the reciprocal axes of the conventional cell.", "The remaining notes are on the crystal's structure and ground state.", "Tb is calculated as trivalent, with its 4f electrons held in the core, so their moment and levels are left out. Its PAW file is pslibrary's, regenerated with an added f projector that was set by agreement with VASP."], "structure": {"cell": {"a": 7.427, "c": 15.163}, "sites": [["Cs", "2b", 0, 0, 0], ["Ca", "2c", "1/3", "2/3", 0.25], ["Tb", "2d", "2/3", "1/3", 0.25], ["Br", "12i", 0.0076, 0.3866, 0.6409]], "relaxed_in": "r²SCAN+rVV10", "starting_structure": "a calculated one from the Alexandria database"}, "values": {"band_gap_eV": 5.93, "gap_type": "indirect, but nearly direct", "valence_top_at": "M", "conduction_bottom_at": "near k = (0.27, 0.27, 0.33)", "least_direct_gap_eV": 5.96, "least_direct_gap_at": "M"}, "ground_state": {"method": "r²SCAN+rVV10", "program": "our DFT code", "energy_above_hull_meV_per_atom": 34, "band_gap_eV": 5.17, "magnetic_order_without_4f_moments": "none"}, "notes_on_the_results": {"notes": ["At their nearest, the two edges' k-points lie 0.28 Å⁻¹ apart."], "on_the_method": {"known_error": "In our tests on ten ionic halides to which it gave 4 to 6 eV, HSE06 was 1.1 to 2.6 eV narrower than the measured band gap."}}, "run_times": {"this_property": ["Our DFT code, HSE06 single point with band energies (18 atoms, 12 k-points, bands at 3 k-points): 3.6 min on 16 vCPUs (Intel Xeon)."]}}